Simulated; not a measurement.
{"material": "amorphous As₂₈Sb₈Se₃₅.₂Te₂₈.₈", "family": "chalcogenide glasses", "design": {"Ge": 0, "As": 28, "Sb": 8, "Si": 0, "Ga": 0, "chalcogens": {"Se": 55, "Te": 45}}, "nominal_atomic_percent": {"As": 28, "Sb": 8, "Se": 35.2, "Te": 28.8}, "method": "One small cell of this glass, which a learned potential quenched from the melt. r²SCAN-D3 in the DFT code relaxed the atoms without spin, in a cell whose volume the potential had set, and HSE06 was run on the result. A gap lies between a cell's highest filled and lowest empty levels at Γ. The gap without tail states leaves about four orbitals per hundred atoms out of each band. The formation energy is from the elements' crystals, with no correction. The quench is many orders of magnitude faster than any real melt's, and the glass has no hydrogen or pores, so a deposited film may be denser or lighter. This composition may crystallise or unmix when it is really melted. In tests r²SCAN-D3 lowered the potential's resting cells by 20 to 75 meV/atom, so the potential's structures are approximate. No glass with Sb and without Ge was compared with measurements. In such selenides this potential has given Sb four Se at 2.72 Å, where measured Ge–Ga–Sb–Se glasses have three at 2.58 Å, so this network may be its artefact.", "check_against_measurements": "None of these values has been checked against measurements.", "atoms_in_the_cell": {"As": 22, "Sb": 6, "Se": 28, "Te": 23}, "shows_crystalline_order": false, "formation_energy_ev_per_atom": 0.005, "relaxation": {"converged": true, "steps": 20, "energy_change_ev": -2.988, "largest_force_left_ev_per_angstrom": 0.045}, "structure_from_the_learned_potential": {"cubic_cell_side_angstrom": 13.615, "positions_angstrom": {"As": [[4.83, 3.738, 4.774], [1.498, 12.025, 5.044], [5.04, 3.978, 9.77], [12.298, 2.258, 9.343], [10.597, 6.88, 13.405], [0.123, 7.499, 11.228], [6.942, 7.242, 9.451], [1.886, 3.209, 7.41], [2.359, 7.869, 4.867], [1.696, 9.278, 10.344], [0.34, 6.113, 8.168], [2.571, 2.051, 2.099], [10.344, 1.617, 4.235], [7.363, 13.387, 10.516], [13.328, 0.89, 3.108], [3.395, 7.484, 10.012], [8.168, 5.156, 6.236], [12.449, 1.166, 0.766], [9.606, 7.454, 3.412], [3.578, 7.576, 12.512], [5.028, 0.275, 13.381], [6.736, 8.768, 1.491]], "Sb": [[0.918, 10.047, 1.911], [1.727, 12.985, 13.047], [12.469, 11.851, 10.358], [6.318, 1.644, 7.134], [8.172, 12.072, 0.123], [10.008, 8.116, 7.348]], "Se": [[12.803, 12.496, 0.093], [11.558, 13.14, 4.078], [8.705, 0.543, 7.115], [12.301, 2.976, 3.695], [7.689, 6.634, 2.172], [12.809, 10.024, 3.916], [1.321, 4.328, 9.49], [3.829, 1.927, 10.389], [1.469, 6.466, 12.939], [11.446, 6.731, 2.026], [5.203, 8.955, 9.511], [5.944, 12.355, 1.42], [4.792, 2.24, 1.171], [7.266, 3.438, 4.737], [10.068, 5.533, 4.811], [0.586, 4.844, 6.159], [7.219, 3.302, 9.182], [2.857, 0.284, 5.867], [2.38, 12.028, 2.809], [7.075, 1.252, 12.44], [2.864, 8.427, 2.608], [11.876, 4.947, 12.631], [8.867, 9.642, 0.893], [12.317, 9.064, 8.1], [8.811, 8.745, 9.549], [9.31, 1.237, 2.063], [7.012, 11.263, 11.559], [2.714, 9.894, 12.434]], "Te": [[9.82, 3.438, 12.391], [6.313, 9.982, 3.872], [13.322, 7.645, 4.722], [4.947, 13.531, 9.248], [8.061, 11.7, 7.099], [8.748, 11.145, 4.485], [4.505, 5.515, 6.722], [1.968, 4.543, 2.704], [5.158, 13.57, 4.893], [11.265, 5.823, 8.71], [10.73, 0.431, 10.422], [6.528, 7.255, 5.899], [2.812, 10.073, 6.276], [12.374, 11.561, 7.538], [5.326, 4.735, 12.328], [1.31, 13.19, 10.273], [0.074, 1.213, 7.346], [1.142, 2.223, 13.417], [12.139, 8.954, 12.701], [10.571, 3.329, 7.669], [8.792, 3.636, 1.357], [7.167, 6.734, 12.056], [4.585, 5.377, 2.723]]}}, "structure_relaxed_by_dft": {"cubic_cell_side_angstrom": 13.615, "positions_angstrom": {"As": [[4.55, 3.654, 4.909], [1.451, 12.096, 4.86], [4.95, 4.049, 9.724], [12.438, 1.854, 9.62], [10.647, 6.774, 13.541], [0.251, 7.448, 11.255], [6.698, 7.269, 9.139], [1.826, 3.366, 7.438], [2.796, 8.053, 5.034], [1.693, 9.317, 10.432], [0.142, 6.142, 8.269], [2.489, 2.122, 1.961], [10.479, 1.855, 4.241], [7.362, 0.051, 10.431], [13.334, 0.758, 2.972], [3.37, 7.494, 10.157], [8.221, 4.809, 6.334], [12.5, 0.846, 0.64], [9.55, 7.179, 3.514], [3.872, 7.464, 12.631], [5.086, 0.251, 13.419], [6.986, 9.129, 1.656]], "Sb": [[1.204, 9.959, 1.798], [1.807, 12.782, 12.668], [12.525, 11.573, 9.893], [6.022, 1.405, 7.009], [8.461, 12.358, 0.033], [9.893, 7.942, 7.022]], "Se": [[13.051, 12.162, 13.566], [11.396, 13.227, 3.884], [8.487, 0.521, 6.936], [12.413, 2.976, 3.307], [7.758, 6.848, 1.916], [13.261, 9.908, 3.935], [1.123, 4.287, 9.547], [3.673, 2.014, 10.194], [1.645, 6.519, 13.0], [11.538, 6.831, 2.166], [4.953, 8.953, 9.121], [6.26, 12.475, 1.401], [4.724, 2.274, 1.083], [6.936, 3.144, 5.023], [9.922, 5.04, 4.604], [0.191, 4.768, 6.28], [7.087, 3.372, 9.29], [2.728, 0.437, 5.672], [2.432, 12.148, 2.575], [6.96, 1.393, 12.391], [3.205, 8.498, 2.703], [11.828, 4.795, 12.813], [9.143, 10.101, 1.231], [11.983, 9.109, 7.872], [8.545, 8.805, 9.089], [9.108, 1.388, 2.3], [7.417, 11.431, 11.423], [2.683, 10.286, 12.384]], "Te": [[9.606, 3.589, 12.39], [6.457, 9.951, 4.15], [0.236, 7.561, 4.769], [4.812, 13.42, 9.51], [8.217, 11.67, 7.592], [8.985, 10.469, 5.234], [4.062, 5.023, 7.115], [2.259, 4.736, 2.406], [5.095, 13.441, 4.874], [11.206, 6.032, 9.159], [10.731, 0.049, 10.519], [6.847, 6.945, 5.818], [2.901, 10.368, 6.224], [12.442, 11.936, 7.129], [5.472, 5.306, 12.654], [1.232, 13.186, 9.954], [12.901, 1.175, 7.101], [0.923, 2.287, 13.41], [12.083, 8.788, 12.587], [10.448, 3.419, 8.768], [8.466, 3.63, 1.286], [7.244, 7.234, 11.821], [4.858, 5.409, 3.042]]}}, "run_times": ["a learned potential's quench at 0.5 K/ps in LAMMPS, 4 melts to a run, 4 runs (399 to 400 atoms): 4,329 to 7,209 s each on 4 vCPUs (AMD EPYC, Intel Xeon).", "a learned potential's quench of 6 small cells in LAMMPS (79 atoms): 348 s on 4 vCPUs (AMD EPYC).", "r²SCAN-D3 relaxation, 6 runs (79 to 82 atoms): 137 to 462 s each on 16 vCPUs (AMD EPYC).", "r²SCAN-D3 single point, 6 runs (79 to 82 atoms): 10 to 17 s each on 16 vCPUs (AMD EPYC).", "HSE06 single point, 6 runs (79 to 82 atoms): 31 to 53 s each on 16 vCPUs (AMD EPYC)."]}